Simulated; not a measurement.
{"formula": "ZrPt2Au", "space_group": "I-4m2", "property": "optical response and colour of a metal", "method": {"name": "r²SCAN", "program": "dft", "known_error": "In our tests on 21 metals, its reflectance near 633 nm missed the measured one by 4 percentage points in the median, but by 19 to 28 in copper, TiN and AuAl₂, and in an earlier test by 38 in VN."}, "notes": ["The spectrum is that of independent particles, without local fields or spin–orbit coupling. The free electrons' damping isn't calculated, but taken as 0.1 eV. The transitions between bands are smeared by 0.1 eV, and their lifetimes, which would smooth peaks and dips, are left out.", "A reflectance is a flat surface's at normal incidence, and the colour is that of its mirror reflection in daylight. They and ε are means over polarisations. The film is free-standing and has that mean ε, and the sunlight is AM1.5G. The sphere is far smaller than the wavelength, and a value for a range is a mean over photon energy.", "r²SCAN puts the filled d bands of Au too high, so any transitions from them begin too low, in a true metal by some tenths of an eV.", "The lowest plasmon is taken as the first energy at which ε₁ rises through zero with an ε₂ under 2, or under 5 if that zero is sharp. The strongest peak of energy loss can lie far higher. Over 8 eV ε₁ often grazes zero, so the plasmon can be many eV wide, and another zero could have counted. Its energy hasn't been tested against measurement."], "values": {"unscreened_plasma_energy_of_free_electrons_eV": 4.5, "least_unscreened_plasma_energy_over_polarisations_eV": 4.27, "polarisation_of_plasmon_and_onset": "none, as they are those of the mean ε", "lowest_plasmon_eV": 12.68, "interband_onset_eV": 0.54, "reflectance_percent": {"450 nm": 52, "550 nm": 52, "633 nm": 48, "650 nm": 48}, "permittivity_at_633_nm": {"ε1": 22, "ε2": 17}, "interband_ε2": {"0.5 eV": 0.66, "0.75 eV": 3.9, "1 eV": 6.0, "1.25 eV": 8.1, "1.5 eV": 13, "2 eV": 18, "3 eV": 23, "5 eV": 11}, "colour_CIELAB": {"L*": 77, "a*": -2, "b*": -1, "C*": 2}, "sunlight_absorbed_by_an_opaque_piece_percent": 51, "daylight_through_a_10_nm_film_percent": 17, "width_of_hyperbolic_range_eV": 0.0, "absorption_of_a_small_sphere_in_water_um2_per_um3": {"400 to 700 nm": 6.7, "700 to 1350 nm": 3.4}, "mean_interband_ε2_from_800_to_2500_nm": 6.5}, "structure": {"cell": {"a": 3.973, "c": 8.545}, "sites": [["Zr", "2a", 0, 0, 0], ["Pt", "2b", 0, 0, 0.5], ["Pt", "2c", 0, 0.5, 0.25], ["Au", "2d", 0, 0.5, 0.75]], "relaxed_in": "r²SCAN", "starting_structure": "a calculated one from the Alexandria database"}, "ground_state": {"method": "r²SCAN", "program": "dft", "energy_above_hull_meV_per_atom": 53, "magnetic_order": "none"}, "notes_on_the_results": {"notes": ["The free electrons' plasma energy is 4.50 eV (4.6 across c and 4.3 along c). The mean ε₁ first rises through zero at 0.85 eV, but with an ε₂ of 8.3 that is too damped to count as a plasmon. The lowest zero that is sharp, or has little loss, is the plasmon at 12.68 eV.", "Up to 8 eV, the mean ε₂ of the transitions between bands has local peaks of 27 at 2.6 eV and 29 at 3.4 eV. It first reaches 1 at 0.54 eV. A clear window, in which it stays under 1 just above the plasmon, is looked for only where the plasmon lies under 5 eV.", "At 633 nm, depending on the polarisation, it reflects 50% across c and 46% along c, a contrast of 3 points by the unrounded values.", "Between 0.5 and 5 eV, a small sphere of it in water absorbs with its most prominent peak at 0.80 eV, where its cross-section for each volume is 10 μm² per μm³ and ε is −2.4 + 6.3i for the polarisation that absorbs most. By 5 eV that cross-section has risen further, to 44. The sphere's plasmon needs ε₁ near −3.5 and a small ε₂.", "From 3.50 eV to 4.06 eV, ε₁ is negative for one polarisation and positive for another. But to count as hyperbolic it has to be larger in size than ε₂ in both, and no such range is 0.05 eV wide. Within that stretch it comes nearest at 3.98 eV, where ε is −5.4 + 20i across c and 8.3 + 30i along c."]}, "run_times": {"this_property": ["r²SCAN single point with independent-particle optics (4 atoms, 864 k-points, 70 bands, k·p interpolation between the k-points): 53 s on 4 vCPUs (Intel Xeon)."]}}